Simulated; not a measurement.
{"formula": "LaCoSb2", "space_group": "P4/nmm", "property": "Bader charges", "method": {"name": "r²SCAN, with Bader's analysis of the density", "program": "our DFT code", "known_error": "In our tests on over 100 crystals, our DFT code's and VASP's mean charges of an element differed by 0.01 e in the median, and by about 0.3 e at most, in perchlorates, where our DFT code's match a calculation with all the electrons."}, "notes": ["Sites are numbered by element in the order of the structure's list, and are given only where an element's atoms differ by 0.05 e or more.", "A range is over the atoms of one site, which the magnetic order or its distortion makes unlike.", "A Bader charge is not an oxidation state: in a salt it's usually smaller, and in an alloy it also counts how the atoms share the space.", "Our own script averages the atoms' charges, and gives any maximum of the density on a bond between two like atoms of a non-metal or metalloid to those atoms.", "Electrons between the atoms, as in an electride, count as an atom's unless the density has a maximum there.", "The values leave out spin–orbit coupling.", "The remaining notes are on the crystal's structure and ground state.", "r²SCAN puts the magnetic metals Cr, Fe and Co too low in energy beside many of their compounds, so one that has been made can seem unstable, most of all where that element is among its competing phases.", "r²SCAN can give a metal moments that are too large, or that the real one lacks, and can choose the wrong order."], "caution": "The crystal's structure or ground state is in some doubt; see the notes after the results.", "values": {"mean_charges_e": {"La": 1.51, "Co": -0.19, "Sb": -0.66}, "charges_of_unlike_sites_e": {"Sb1": -0.59, "Sb2": {"from": -0.76, "to": -0.7}}, "mean_basin_volumes_Å3": {"La": 22.7, "Co": 14.7, "Sb": 30.9}}, "structure": {"origin_choice": 2, "cell": {"a": 4.429, "c": 10.108}, "sites": [["La", "2c", 0.25, 0.25, 0.2398], ["Co", "2a", 0.75, 0.25, 0], ["Sb", "2b", 0.75, 0.25, 0.5], ["Sb", "2c", 0.25, 0.25, 0.8726]], "relaxed_in": "r²SCAN", "starting_structure": "a calculated one from the Materials Project"}, "ground_state": {"method": "r²SCAN", "program": "our DFT code", "energy_above_hull_meV_per_atom": 85, "magnetic_order": "antiferromagnetic"}, "notes_on_the_results": {"notes": ["The remaining notes are on the crystal's structure and ground state.", "In its magnetic order, a distortion strains the crystal by up to 0.3% and shifts atoms by up to 0.05 Å, which is averaged out in the structure that is given."]}, "run_times": {"this_property": ["Our DFT code, r²SCAN single point with Bader charges (32 atoms, 128 k-points, spin-polarised): 2.7 min on 16 vCPUs (AMD EPYC)."]}}